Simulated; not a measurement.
{"formula": "MgCd4S5", "space_group": "R3m", "property": "Seebeck coefficient against doping and temperature", "of": {"carriers": "electrons"}, "method": {"name": "Boltzmann equation at a constant relaxation time, on HSE06's bands with spin–orbit coupling, as our own script fitted them to its levels and r²SCAN's", "program": "The DFT code and BoltzTraP2 26.3.1", "known_error": "In our only tests with gaps over 1 eV in r²SCAN, on three oxides and TiCoSb, whose gaps reach 2.2 eV, it fell short of all 14 measured coefficients, typically by a third. Our checks add no k-points between the lines that a note describes, so a value can occasionally be off by several times what they show, above all where many bands cross near an edge, as in a supercell."}, "notes": ["Each mass is that of one parabolic band with as many electrons and the same conductivity or Seebeck coefficient.", "The values without an axis are for grains of all orientations side by side.", "While one sign of carrier conducts, the coefficient depends on how the relaxation time changes with energy, and not on its length. The second set of values has scattering in proportion to the density of states, which in doped crystals missed measurements by more, nearly always falling short, and sometimes had the wrong sign.", "The highest power factor is sought among the dopings of 10¹⁷ to 10²¹ per cm³ that give the coefficient the carriers' own sign, and leave the Fermi level within 0.5 eV of the gap.", "Doping only moves the Fermi level in the static crystal's bands, which is crude at 10²¹ per cm³. Phonon drag and polarons are left out, and whether the crystal can be so doped or so heated isn't calculated.", "The remaining notes are on the crystal's structure and ground state.", "The gap in r²SCAN+rVV10 is typically 20 to 30% too narrow, by our tests."], "caution": "Some of these results are doubtful; see the notes after them.", "values": {"net_doping_per_cm3": [1e+18, 1e+19, 1e+20, 1e+21], "seebeck_coefficient_microvolt_per_K": {"300 K": [-286, -115, -29, null], "600 K": [-376, -189, -56, null], "900 K": [-429, -237, -81, null]}, "seebeck_coefficient_with_scattering_by_density_of_states_microvolt_per_K": {"300 K": [-240, -79, -8, null], "600 K": [-324, -141, -22, null], "900 K": [-374, -184, -40, null]}, "seebeck_coefficient_by_axis_microvolt_per_K": {"a": {"300 K": [-286, -116, -32, null], "600 K": [-377, -190, -63, null], "900 K": [-433, -242, -90, null]}, "c": {"300 K": [-285, -115, -20, null], "600 K": [-373, -185, -37, null], "900 K": [-421, -227, -55, null]}}, "conductivity_over_relaxation_time_1e18_per_ohm_m_s": {"300 K": [0.14, 1.3, 10, null], "600 K": [0.13, 1.3, 10, null], "900 K": [0.12, 1.2, 9.6, null]}, "conductivity_over_relaxation_time_by_axis_1e18_per_ohm_m_s": {"a": {"300 K": [0.14, 1.4, 11, null], "600 K": [0.13, 1.3, 11, null], "900 K": [0.13, 1.2, 11, null]}, "c": {"300 K": [0.13, 1.3, 9.0, null], "600 K": [0.12, 1.2, 8.3, null], "900 K": [0.11, 1.1, 7.5, null]}}, "fermi_level_above_the_conduction_band_bottom_eV": {"300 K": [-0.02, 0.08, 0.34, null], "600 K": [-0.09, 0.05, 0.33, null], "900 K": [-0.19, 0.0, 0.32, null]}, "conductivity_mass_in_electron_masses": {"300 K": [0.2, 0.21, 0.27, null], "600 K": [0.22, 0.22, 0.28, null], "900 K": [0.23, 0.24, 0.29, null]}, "seebeck_mass_in_electron_masses": {"300 K": [0.2, 0.2, 0.21, null], "600 K": [0.2, 0.2, 0.2, null], "900 K": [0.2, 0.2, 0.2, null]}, "highest_power_factor_over_relaxation_time_1e10_W_per_m_K2_s": {"300 K": 1.8, "600 K": 4.8, "900 K": 8.0}, "doping_at_that_power_factor_per_cm3": {"300 K": 8e+18, "600 K": 2e+19, "900 K": 3e+19}, "seebeck_coefficient_at_that_power_factor_microvolt_per_K": {"300 K": -132, "600 K": -138, "900 K": -148}, "gap_of_these_bands_eV": 2.37}, "structure": {"cell": {"a": 4.108, "c": 50.325}, "sites": [["Mg", "3a", 0, 0, 0], ["Cd", "3a", 0, 0, 0.2], ["Cd", "3a", 0, 0, 0.398], ["Cd", "3a", 0, 0, 0.6008], ["Cd", "3a", 0, 0, 0.7991], ["S", "3a", 0, 0, 0.1497], ["S", "3a", 0, 0, 0.3476], ["S", "3a", 0, 0, 0.5506], ["S", "3a", 0, 0, 0.7488], ["S", "3a", 0, 0, 0.9515]], "relaxed_in": "r²SCAN+rVV10", "starting_structure": "a calculated one from the Alexandria database"}, "ground_state": {"method": "r²SCAN+rVV10", "program": "dft", "energy_above_hull_meV_per_atom": 16, "magnetic_order": "none"}, "notes_on_the_results": {"notes": ["The bands are r²SCAN's, corrected by a fit to HSE06's own levels at 34 k-points. Near the edges the fit misses a point that is left out of it by about 2 meV, on average.", "The bands have a gap of 2.37 eV, against a gap of 1.82 eV in r²SCAN with spin–orbit coupling.", "The sums count the calculated bands' states within 1.2 eV of the band edges, with BoltzTraP2's limit on the Fermi function's argument (fd._FD_XMAX) set to 60. For the second set, our script finds the mean squared velocity at each energy in bins of 0.005 meV, on up to eight randomly shifted k-meshes.", "BoltzTraP2 interpolated the bands from 602 k-points that symmetry leaves distinct, and misses further points near the edges by about 1 meV. The crystal's lattice planes lie up to 16.8 Å apart, so each k-point near a band edge was put on a line of 16 across the zone, at right angles to those planes. As a check, the sums were repeated with lines of half as many, and with a Fourier series that is smoother from one line to the next, each time with other random shifts. That changes the given tables of Seebeck coefficients and conductivities by 1% or less, with a coefficient's size taken as at least 86 μV/K and at most 500.", "A null Seebeck coefficient at one doping is where the Fermi level would lie over 0.5 eV beyond the gap, which wasn't calculated."]}, "run_times": {"this_property": ["r²SCAN single point, 2 runs (10 atoms): 7 s (49 k-points) and 14 s (196 k-points) on 4 vCPUs (AMD EPYC).", "r²SCAN single point with band energies, 2 runs (10 atoms, 49 k-points): 8 s (bands at 3 k-points) and 14 s (bands at 28 k-points) on 4 vCPUs (AMD EPYC).", "r²SCAN+SOC single point with band energies, 8 runs (10 atoms, 49 k-points): from 19 s (bands at 24 k-points) to 5.4 min (bands at 105 k-points) on 16 vCPUs, summing to 18 min.", "r²SCAN+SOC single point with band energies (10 atoms, 49 k-points, bands at 4 k-points): 22 s on 4 vCPUs (AMD EPYC).", "Gaussian-process model of a hybrid's correction to the bands, 3 runs: 2 s each on 4 vCPUs (AMD EPYC), summing to 6 s.", "HSE06+SOC single point with band energies, 2 runs (10 atoms, 16 k-points, light settings): 4.4 min (bands at 18 k-points) and 9.0 min (bands at 12 k-points) on 16 vCPUs.", "BoltzTraP2, band interpolation and Boltzmann transport, 3 runs (10 atoms, 24 bands): from 27 s (310 irreducible k-points) to 59 s (602 irreducible k-points) on 4 vCPUs (AMD EPYC), summing to 2.3 min.", "Together these used 8.7 vCPU-hours."]}}